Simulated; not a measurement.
{"formula": "V6O5F19", "space_group": "P1", "property": "effective masses", "method": {"name": "r²SCAN+U+rVV10 without spin–orbit coupling or phonons, as the bare bands' conductivity masses, averaged over each edge's carriers at 300 K", "program": "The DFT code and BoltzTraP2 26.3.1"}, "notes": ["The layers lie in the ab plane.", "A carrier's mass is the harmonic mean over directions.", "The distance to the next band is the least at one k-point, among the states within 0.1 eV of the edge.", "The moments are held in their order, which a real crystal may have lost at 300 K. Another order, even of nearly the same energy, can halve or double a heavy mass.", "Values are capped at 50 mₑ. A heavier mass is only rough, and the interpolation's noise can make it far too light.", "These masses can depend strongly on the U, and with the same U two codes differed by a quarter in one of our tests. Real carriers in such a crystal may hop as small polarons, which are left out.", "The remaining notes are on the crystal's structure and ground state.", "In our tests on five chlorides and bromides, the gap in r²SCAN with a U was up to 1.5 eV too narrow. We have tested no fluoride, whose gap may be several eV too narrow.", "r²SCAN+U+rVV10 can choose the wrong magnetic order, or give one to a crystal that really has none.", "A U can give moments to a compound with one d electron that really has none, as it does the metal SrVO₃, and VO₂, whose ions really pair."], "caution": "Some of these results are doubtful; see the notes after them.", "structure": {"cell": {"a": 5.042, "b": 5.377, "c": 13.729, "alpha": 81.16, "beta": 89.94, "gamma": 89.49}, "sites": [["V", "1a", 0, 0, 0], ["V", "1a", -0.0065, 0.5608, 0.6661], ["V", "1a", 0.0994, 0.273, 0.3426], ["V", "1a", 0.4783, 0.0303, 0.6728], ["V", "1a", 0.535, 0.5018, 0.9998], ["V", "1a", 0.5976, 0.742, 0.3266], ["O", "1a", 0.3403, 0.4478, 0.3666], ["O", "1a", 0.3092, 0.7786, 0.7], ["O", "1a", 0.7083, 0.7518, 0.9709], ["O", "1a", 0.84, 0.5648, 0.3021], ["O", "1a", 0.8241, 0.2517, 0.9713], ["F", "1a", 0.1255, 0.284, 0.2163], ["F", "1a", 0.1204, 0.9428, 0.8867], ["F", "1a", 0.1285, 0.6185, 0.5493], ["F", "1a", 0.2011, 0.2583, 0.7005], ["F", "1a", 0.2267, 0.6226, 0.0362], ["F", "1a", 0.2328, -0.0375, 0.3689], ["F", "1a", 0.3049, 0.1191, 0.0366], ["F", "1a", 0.403, 0.78, 0.2207], ["F", "1a", 0.403, 0.1248, 0.5495], ["F", "1a", 0.4119, 0.4433, 0.8873], ["F", "1a", 0.6253, 0.725, 0.4532], ["F", "1a", 0.6241, 0.065, 0.7844], ["F", "1a", 0.6276, 0.3902, 0.1201], ["F", "1a", 0.7055, 0.3878, 0.6357], ["F", "1a", 0.7304, 0.0492, 0.3009], ["F", "1a", 0.7934, 0.8806, 0.635], ["F", "1a", 0.9015, 0.8895, 0.1197], ["F", "1a", 0.9051, 0.2338, 0.4487], ["F", "1a", 0.9103, 0.5622, 0.7883]], "relaxed_in": "r²SCAN+U+rVV10 (U = 1 eV on V)", "starting_structure": "a calculated one from the Materials Project"}, "values": {"electron_mass_mₑ": 8.9, "electron_masses_by_direction_mₑ": {"at 4° from the normal to the bc plane": 5.6, "at 4° from b": 6.4, "normal to the ab plane": "over 50"}, "electron_mass_within_layers_mₑ": 6.0, "electron_density_of_states_mass_mₑ": 15, "effective_density_of_conduction_states_at_300_K_per_cm3": 1.4e+21, "distance_to_the_next_conduction_band_of_its_spin_eV": 0.0, "hole_mass_mₑ": 28, "hole_masses_by_direction_mₑ": {"along a": 9.7, "along b": "over 50", "normal to the ab plane": "over 50"}, "hole_mass_within_layers_mₑ": 19, "hole_density_of_states_mass_mₑ": 10, "effective_density_of_valence_states_at_300_K_per_cm3": 8.3e+20, "distance_to_the_next_valence_band_of_its_spin_eV": 1.4}, "ground_state": {"method": "r²SCAN+U+rVV10", "program": "dft", "energy_above_hull_meV_per_atom": 21, "magnetic_order": "antiferromagnetic"}, "notes_on_the_results": {"notes": ["Electrons: 5.60 mₑ at 4° from the normal to the bc plane, 6.39 at 4° from b and over 490 normal to the ab plane, with a harmonic mean of 8.90. Within the layers the mass runs from 5.60 mₑ at 4° from the normal to the bc plane to 6.39 at 4° from b, with a harmonic mean of 5.97. Their density-of-states mass, with all bands and valleys, is 14.6 mₑ. At the edge's own wavevector, the next band of its spin lies 0.03 eV higher. Among the states within 0.1 eV of the edge, that vertical distance falls to zero.", "Holes: 9.71 mₑ along a, 240 along b and over 100000 normal to the ab plane, with a harmonic mean of 28.0. Within the layers the mass runs from 9.71 mₑ along a to 240 along b, with a harmonic mean of 18.7, or 16.3 with the heavier counted as 50. Their density-of-states mass, with all bands and valleys, is 10.3 mₑ. At the edge's own wavevector, the next band of its spin lies 1.60 eV lower. Among the states within 0.1 eV of the edge, that vertical distance falls to about 1.40 eV.", "The gap of these bands, 1.89 eV, is well under HSE06's, 3.50, but HSE06 can overstate the gaps of such compounds, so either may be the nearer.", "The magnetic cell is twice as large as the crystal's primitive cell. That folds the bands, so the next band can be the same one, brought from another wavevector.", "The remaining notes are on the crystal's structure and ground state.", "The crystal's relaxation moved far from the starting structure.", "Another structure of this formula, one from the Materials Project in space group P1 too but with its atoms arranged differently, lies 5 meV per atom below the crystal."], "on_the_method": {"known_error": "We have no test on magnets or on bands as narrow as its electrons' and holes', whose masses depend strongly on the functional and the U, and whose real carriers often hop as small polarons."}}, "run_times": {"this_property": ["r²SCAN+U+rVV10 single point with band energies, 10 runs (60 atoms, 60 k-points, spin-polarised): from 82 s (bands at 1 k-point) to 28 min (bands at 160 k-points) on 16 vCPUs (AMD EPYC), summing to 75 min.", "BoltzTraP2, band interpolation and Boltzmann transport (60 atoms, 36 bands, 566 irreducible k-points): 8 s on 4 vCPUs (Intel Xeon).", "Together these used 20 vCPU-hours."]}}